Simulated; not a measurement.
{"formula": "Ca3Ga2Sn4", "space_group": "C2/m", "property": "Bader charges", "method": {"name": "r²SCAN, with Bader's analysis of the density", "program": "our DFT code", "known_error": "In our tests on over 100 crystals, our DFT code's and VASP's mean charges of an element differed by 0.01 e in the median, and by about 0.3 e at most, in perchlorates, where our DFT code's match a calculation with all the electrons."}, "notes": ["A Bader charge is not an oxidation state: in a salt it's usually smaller, and in an alloy it also counts how the atoms share the space.", "Our own script averages the atoms' charges, and gives any maximum of the density on a bond between two like atoms of a non-metal or metalloid to those atoms.", "Electrons between the atoms, as in an electride, count as an atom's unless the density has a maximum there.", "The values leave out spin–orbit coupling."], "structure": {"cell": {"a": 12.475, "b": 4.421, "c": 9.332, "beta": 109.08}, "sites": [["Ca", "2a", 0, 0, 0], ["Ca", "4i", 0.3767, 0, 0.3144], ["Ga", "4i", 0.2921, 0, 0.6474], ["Sn", "4i", 0.0895, 0, 0.384], ["Sn", "4i", 0.3018, 0, 0.9476]], "relaxed_in": "r²SCAN", "starting_structure": "a calculated one from the Alexandria database"}, "values": {"mean_charges_e": {"Ca": 1.38, "Ga": -0.28, "Sn": -0.89}, "mean_basin_volumes_Å3": {"Ca": 15.8, "Ga": 22.7, "Sn": 37.6}}, "ground_state": {"method": "r²SCAN", "program": "our DFT code", "energy_above_hull_meV_per_atom": 76, "magnetic_order": "none"}, "run_times": {"this_property": ["Our DFT code, r²SCAN single point with Bader charges (9 atoms, 400 k-points): 16 s on 16 vCPUs (AMD EPYC)."]}}